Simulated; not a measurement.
{"formula": "Sr6AuP2N", "space_group": "P2_1/c", "property": "electric field gradients and quadrupole couplings", "method": {"name": "r²SCAN+rVV10", "program": "dft", "known_error": "These runs use's own PAW data, which differ from the ground state's."}, "notes": ["The gradients are for atoms at rest. Vzz is the tensor's principal value of largest size. A coupling is the size of eQVzz/h, for the isotope's tabulated quadrupole moment Q (Stone, IAEA, INDC(NDS)-0833, 2021). A site's number counts its element's sites in the structure's order.", "Spin–orbit coupling is left out, which can move the gradients at and beside Au. In our tests it moved some heavy elements' by next to nothing, and Bi's in Bi₂Se₃ by over half.", "The remaining notes are on the crystal's structure and ground state.", "The ground state's two gaps alone don't show whether spin–orbit coupling has inverted the bands."], "caution": "The crystal's structure or ground state is in some doubt; see the notes after the results.", "values": {"sites": {"Sr1": {"Vzz_1e21_V_per_m2": -6.56, "asymmetry": 0.23, "isotope": "87Sr", "quadrupole_coupling_size_MHz": 48.4, "highest_NQR_line_MHz": 8.03}, "Sr2": {"Vzz_1e21_V_per_m2": -8.92, "asymmetry": 0.19, "isotope": "87Sr", "quadrupole_coupling_size_MHz": 65.8, "highest_NQR_line_MHz": 10.9}, "Sr3": {"Vzz_1e21_V_per_m2": 9.66, "asymmetry": 0.23, "isotope": "87Sr", "quadrupole_coupling_size_MHz": 71.2, "highest_NQR_line_MHz": 11.8}, "Au": {"Vzz_1e21_V_per_m2": -54.9, "asymmetry": 0.19, "Vzz_axis": "at 78° to its shortest bond (to Sr)", "isotope": "197Au", "quadrupole_coupling_size_MHz": 726, "highest_NQR_line_MHz": 365}, "P": {"Vzz_1e21_V_per_m2": 2.44, "asymmetry": 0.23}, "N": {"Vzz_1e21_V_per_m2": 1.53, "asymmetry": 0.79, "isotope": "14N", "quadrupole_coupling_size_MHz": 0.757, "highest_NQR_line_MHz": 0.718}}}, "structure": {"cell": {"a": 7.219, "b": 7.828, "c": 12.127, "beta": 121.3}, "sites": [["Sr", "4e", 0.1439, 0.168, 0.4386], ["Sr", "4e", 0.2644, 0.7114, 0.4174], ["Sr", "4e", 0.4318, 0.0658, 0.2747], ["Au", "2a", 0, 0, 0], ["P", "4e", 0.1865, 0.0989, 0.7327], ["N", "2d", 0.5, 0, 0.5]], "relaxed_in": "r²SCAN+rVV10", "starting_structure": "a calculated one from the Alexandria database"}, "ground_state": {"method": "r²SCAN+rVV10", "program": "dft", "energy_above_hull_meV_per_atom": 98, "magnetic_order": "none"}, "notes_on_the_results": {"notes": ["By Löwdin's projections in the DFT code, Au's d orbitals hold 9.69 electrons, and dxy + dx²−y² − (dxz + dyz)/2 − dz² is +0.02, with z along the axis of Vzz. These counts move charge from anions to cations, so they compare only between sites with like neighbours, and to about 0.03 electron. A positive imbalance makes Vzz more positive, but uneven p orbitals, which aren't counted, often outweigh it.", "The gradient at Au is less sure than the known error says. Those of linear gold(I) were 11 to 38% too small, and those of square-planar gold(III) up to 1.9 mm/s off, most of all where the measured one is near zero.", "The remaining notes are on the crystal's structure and ground state.", "In r²SCAN+rVV10, a gap as narrow as this crystal's is often half the real one, or less."]}, "run_times": {"this_property": ["r²SCAN+rVV10 single point with electric field gradients (20 atoms, 72 k-points): 53 s on 4 vCPUs (Intel Xeon).", "r²SCAN+rVV10 single point (20 atoms, 72 k-points): 28 s on 16 vCPUs (Intel Xeon).", "Together these used 11 vCPU-minutes."]}}